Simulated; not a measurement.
{"material": "amorphous Ti₃₆Ta₂₆Y₂₀Zr₁₈ oxide", "nominal_atomic_percent": {"O": 67.0, "Ta": 8.58, "Ti": 11.88, "Y": 6.6, "Zr": 5.94}, "how_its_cells_were_made": "The learned potential PET-MAD-S 1.6 cooled 6 melts of about 101 atoms (starting temperature 3600 to 4500 K) at 80 to 98 K/ps, with its pressure corrected to DFT's, to 45% of their starting temperature, and then to 300 K in a few ps. VASP, in r²SCAN+rVV10 without spin, then relaxed each glass's atoms and volume at 0 K. Springs kept the hot anions from pairing. So fast a quench leaves more disorder than a real glass has, and the composition may really crystallise or unmix.", "cell": "Number 1 of 6. One cell's values scatter about the glass's.", "atoms_in_the_cell": {"O": 69, "Ta": 9, "Ti": 12, "Y": 7, "Zr": 6}, "structure": {"method": "A learned potential's quench, last relaxed in r²SCAN+rVV10 by our DFT code.", "cubic_cell_side_angstrom": 11.02, "positions_angstrom": {"O": [[6.18, 9.66, 3.13], [3.29, 7.37, 4.77], [1.53, 0.34, 2.45], [8.83, 5.39, 4.78], [0.04, 0.42, 0.29], [4.04, 5.12, 1.34], [6.29, 4.78, 6.6], [6.06, 2.09, 1.16], [5.93, 7.28, 1.99], [8.39, 2.73, 0.77], [2.02, 9.71, 10.9], [3.89, 4.16, 5.2], [2.86, 1.55, 4.26], [9.27, 4.23, 7.18], [0.45, 6.27, 3.26], [0.56, 5.23, 8.23], [8.88, 1.0, 9.83], [7.82, 2.03, 6.02], [9.89, 6.24, 10.47], [1.64, 2.42, 0.97], [8.87, 8.92, 7.27], [7.2, 8.98, 9.0], [4.82, 2.52, 7.41], [6.16, 9.59, 6.45], [10.79, 2.6, 8.67], [0.91, 10.87, 5.57], [3.86, 0.47, 1.11], [10.98, 7.64, 6.35], [6.13, 5.65, 10.41], [9.86, 0.18, 7.51], [3.6, 9.97, 3.76], [0.42, 4.92, 5.42], [2.68, 3.83, 2.81], [5.39, 2.86, 3.45], [2.34, 1.23, 9.65], [4.61, 10.55, 8.91], [2.28, 4.34, 10.14], [8.75, 9.8, 1.25], [0.19, 8.24, 0.98], [7.22, 0.53, 8.02], [5.15, 1.03, 5.3], [3.35, 7.89, 1.63], [8.71, 8.52, 3.76], [10.42, 2.25, 6.14], [5.18, 8.47, 10.88], [3.11, 0.78, 7.11], [8.08, 6.51, 7.93], [0.97, 8.8, 4.07], [8.14, 10.73, 5.15], [8.73, 3.22, 3.4], [7.65, 3.11, 9.16], [7.17, 7.12, 5.64], [6.51, 4.7, 2.38], [1.9, 2.95, 6.69], [9.86, 10.99, 3.51], [3.46, 6.77, 10.2], [9.14, 5.9, 2.21], [7.42, 1.04, 3.14], [1.57, 6.19, 0.84], [3.91, 4.99, 8.06], [0.07, 4.35, 1.32], [9.94, 9.26, 9.69], [6.73, 10.97, 10.95], [2.43, 6.46, 6.87], [1.32, 7.45, 9.39], [0.13, 2.66, 3.66], [5.3, 2.25, 9.81], [5.28, 7.26, 7.53], [5.2, 6.07, 4.11]], "Ta": [[10.6, 6.3, 1.1], [2.33, 5.83, 8.76], [8.09, 10.13, 3.02], [4.03, 1.25, 8.75], [2.15, 0.47, 0.49], [3.57, 2.41, 5.88], [5.04, 6.61, 0.44], [6.66, 0.35, 6.18], [7.15, 1.8, 10.6]], "Ti": [[2.13, 7.88, 0.09], [0.1, 3.95, 6.94], [7.15, 3.0, 2.36], [6.88, 8.01, 7.22], [4.68, 4.48, 3.17], [7.95, 5.45, 6.44], [8.72, 10.2, 8.58], [1.7, 2.27, 2.95], [1.82, 10.37, 4.05], [5.89, 9.74, 9.96], [2.19, 4.43, 0.92], [10.33, 9.77, 0.37]], "Y": [[0.92, 1.02, 7.43], [10.45, 2.54, 10.88], [10.1, 9.44, 5.43], [7.47, 6.59, 3.47], [5.85, 4.29, 8.71], [10.19, 7.22, 8.46], [5.07, 0.66, 2.97]], "Zr": [[4.44, 8.17, 3.24], [8.89, 2.14, 7.83], [10.32, 4.66, 3.63], [9.24, 1.63, 4.5], [1.28, 6.93, 5.05], [4.39, 6.06, 6.17]]}}, "density": {"method": "The volume that VASP's r²SCAN+rVV10 gave after the learned potential's quench.", "known_error": "It was 4% from the measured density (root mean square) in 45 oxide glasses and dense films.", "g_per_cm3": 5.55}, "thermal_conductivity": {"method": "Calculated by the harmonic theory of Allen and Feldman, in r²SCAN+rVV10 without spin, by our plane-wave PAW DFT code. That relaxed the cell's atoms again at its volume, to 0.003 eV/Å, and found its force constants by perturbation theory, at 500 eV and Γ. They were interpolated to 4×4×4 wavevectors, with the long-ranged forces of the Born charges. A mode's diffusivity sums its couplings to the others by the heat flux, and we gave that sum's delta function a Gaussian's standard deviation of 1.1 meV, which is four spacings of the lower half of the modes. The modes have Bose–Einstein statistics, and the structure is frozen at every temperature. Anharmonicity, the long free paths of sound waves, any electrons' heat and a film's interfaces are left out.", "known_error": "It usually reads low, and it failed its check on films. For about 55 bulk oxide glasses at room temperature, it gave a median 0.8 of the measured value, and 0.65 to 1.1 for eight in ten. About a quarter of those were measured as diffusivities, which we multiplied by our own heat capacities. For 19 oxide and nitride films the median was 0.8 too, but that range was 0.5 to 1.6, and it predicted the changes between one laboratory's films no better than assuming none. In–Zn and In–Ga–Zn oxides read 0.45 to 0.75, and no oxide of Hf or Zr could be checked. Other temperatures are nearly unchecked, and the cold values can be much lower still, as Si₃N₄'s was at 100 K.", "at_300_k_w_per_m_k": 0.857, "along_x_y_and_z_at_300_k_w_per_m_k": [0.834, 0.885, 0.852], "by_temperature_w_per_m_k": {"100 K": 0.401, "150 K": 0.569, "200 K": 0.696, "250 K": 0.789, "300 K": 0.857, "400 K": 0.944, "500 K": 0.994, "600 K": 1.02}}, "dielectric_response": {"method": "Perturbation theory in r²SCAN+rVV10 by our DFT code, on a shifted 2×2×2 mesh, with the ions' part from the harmonic modes at Γ. One soft mode can dominate that part in a cell.", "known_error": "These weren't themselves checked against measurements. In 356 oxide cells both constants were a median 2% above those of a method in VASP, whose static constant erred by about 25% against measured oxides. That one was 1.6 to 1.8 times too high for five of nine films with much La or Zr, and only 0.4 to 0.6 of the four highest measured constants, those of Nb₂O₅, SrTa₂O₆, LaLuO₃ and a bismuth borate.", "electronic_dielectric_constant": 4.5, "static_dielectric_constant": 18.7, "mean_born_charges_e": {"O": -2.48, "Ta": 5.91, "Ti": 4.89, "Y": 4.1, "Zr": 5.09}}, "run_times": ["r²SCAN+rVV10 relaxation, perturbation theory with a field and Allen–Feldman sums in our DFT code (103 atoms): 644 s on 16 vCPUs (AMD EPYC)."]}